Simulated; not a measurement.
{"formula": "SrLaNiO4", "space_group": "Cmcm", "property": "relaxed structure and formation energy", "method": {"name": "r²SCAN+U (U = 2.4 eV on Ni)", "program": "dft", "known_error": "On oxides and halides with a U in our tests, it missed measured formation enthalpies by 0.03 eV per atom and volumes by 1% on average. Its competing phases and elements may have used any of our builds. Put on one zero, their energies agreed within 0.13 meV per atom in nine of ten, but about one magnetic run in fifty ended in another state."}, "notes": ["A learned potential took the relaxation's first steps, and DFT finished it. No distortion of lower symmetry was looked for, except any that an order of spins or orbitals brings, so the crystal may be unstable against one.", "The hull is built from a list of measured and predicted phases of these elements, in the same method. Most of those were relaxed by a learned potential and then loosely by DFT, which in a few left the potential's cell as it was.", "The energies of the metals with a U, and of O₂, F₂ and Cl₂, each have a shift that is fitted to measured formation enthalpies.", "The states at the Fermi level are averaged over about 0.1 eV.", "A label such as O1 counts that element's sites, in the structure's order.", "The formation energy is relative to fcc Sr (ferromagnetic in r²SCAN, unlike the real metal; the moments lower that metal by about 8 meV per Sr atom), double hcp La, Ni's fitted energy and O₂'s fitted energy.", "The relaxed crystal is itself among the listed phases, one from the Materials Project.", "r²SCAN+U can choose the wrong magnetic order, or give one to a crystal that really has none."], "caution": "Some of these results are doubtful; see the notes after them.", "values": {"formation_energy_eV_per_atom": -2.664, "energy_above_hull_meV_per_atom": 9, "band_gap_eV": 0.0, "states_at_fermi_level_per_eV_per_atom": 0.11, "unenhanced_sommerfeld_coefficient_mJ_per_K2_per_mol_of_atoms": 0.27, "density_g_per_cm3": 6.37, "volume_Å3_per_atom": 13.0, "magnetic_order": "ferromagnetic", "kind_of_order_is_decided_in_this_method": false, "net_moment_μB_per_formula_unit": 1.0, "dimensions_of_bonding": 3, "is_polar": false, "nearest_neighbours_Å": {"Ni–O": 1.91, "La–O": 2.4, "Sr–O": 2.45}, "neighbours": {"Sr": "9 O (1 at 2.45, 4 at 2.61 and 4 at 2.72 Å)", "La": "9 O at 2.40 to 2.74 Å", "Ni": "6 O (4 at 1.91, 1 at 1.99 and 1 at 2.12 Å) [NiO₆ octahedron, uneven bonds]", "O1": "1 Ni at 2.12 Å, 3 La (1 at 2.40 and 2 at 2.74 Å) and 2 Sr at 2.72 Å", "O2": "1 Ni at 1.99 Å, 3 Sr (1 at 2.45 and 2 at 2.72 Å) and 2 La at 2.72 Å", "O3": "2 Ni at 1.91 Å (180° apart), 2 La at 2.55 Å and 2 Sr at 2.61 Å"}, "shortest_distances_of_other_pairs_Å": {"La–Ni": 3.19, "Sr–Ni": 3.23, "Sr–La": 3.47, "Sr–Sr": 3.8, "Ni–Ni": 3.83, "La–La": 3.92}, "lowest_mixture_of_other_formulas": [{"formula": "SrLa3Ni2O8", "space_group": "Amm2", "share_of_atoms": 0.5, "formation_energy_eV_per_atom": -2.872, "structure_is_from": "the Materials Project"}, {"formula": "Sr3LaNi2O8", "space_group": "Amm2", "share_of_atoms": 0.5, "formation_energy_eV_per_atom": -2.444, "structure_is_from": "the Materials Project"}], "energy_above_that_mixture_meV_per_atom": -6}, "structure": {"cell": {"a": 5.404, "b": 12.426, "c": 5.419}, "sites": [["Sr", "4c", 0, 0.1072, 0.25], ["La", "4c", 0, 0.3862, 0.25], ["Ni", "4c", 0, 0.7503, 0.25], ["O", "4c", 0, 0.5797, 0.25], ["O", "4c", 0, 0.9102, 0.25], ["O", "8d", 0.25, 0.25, 0]], "relaxed_in": "r²SCAN+U (U = 2.4 eV on Ni)", "before_relaxation": {"source": "a calculated one from the Materials Project", "space_group": "Cmcm", "cell": {"a": 5.444, "b": 12.581, "c": 5.458}, "sites": [["Sr", "4c", 0, 0.1072, 0.25], ["La", "4c", 0, 0.3869, 0.25], ["Ni", "4c", 0, 0.7507, 0.25], ["O", "4c", 0, 0.5764, 0.25], ["O", "4c", 0, 0.9117, 0.25], ["O", "8d", 0.25, 0.25, 0]]}}, "notes_on_the_results": {"notes": ["Through its 9 O, Sr shares faces with 5 La and 4 Ni, edges with 2 Sr and 2 La, and corners with 8 Sr and 1 Ni. Through its 9 O, La shares faces with 5 Sr and 4 Ni, edges with 2 Sr and 2 La, and corners with 8 La and 1 Ni. Through its 6 O, Ni shares faces with 4 Sr and 4 La, and corners with 1 Sr, 1 La and 4 Ni (Ni–O–Ni 180°).", "The crystal lies 9 meV per atom above another structure of this formula, one from our own calculations in space group Cmmm. That structure has a formation energy of −2.673 eV per atom and 13.0 Å³ per atom, and is listed with 14 atoms in its primitive cell. On its own mesh of k-points, that structure's gap is 0.2 eV in r²SCAN+U (a full calculation may find another magnetic order, and a gap that differs by about 1 eV).", "The magnetic order is undecided, since the lowest states are too close to rank with confidence.", "Occupations of the d shells' natural orbitals, out of 1 for each spin, with U = 2.4 eV on Ni: Ni, majority 1.00 × 3, 0.87, 0.83 and minority 1.00 × 3, 0.25, 0.24.", "The electrons with a U may settle in several states, and this is the lowest that a search found in this cell.", "It has no gap, as the valence and conduction bands overlap, by at least 0.27 eV.", "The crystal comes out as a metal with its U, which suits insulators: a U favours moments, and an order of charges or orbitals that would open a gap can be missed."]}, "run_times": {"relaxation_and_ground_state": ["The learned potential PET-OMat, first guess at the structure, which DFT may not use (14 atoms): 9 s on 4 vCPUs (Intel Xeon).", "r²SCAN+U single point, 19 runs (14 atoms): from 13 s (36 k-points, spin-polarised, light settings) to 34 s (75 k-points, spin-polarised) on 4 vCPUs (AMD EPYC), summing to 6.5 min.", "r²SCAN+U single point, 12 runs (spin-polarised): from 11 s (28 atoms, 60 k-points, light settings) to 64 s (56 atoms, 64 k-points, light settings) on 16 vCPUs, summing to 4.6 min.", "r²SCAN+U search for the lowest filling of the orbitals, 3 runs (14 atoms, 3×3×3 k-mesh, spin-polarised, light settings): 14 to 34 s each on 4 vCPUs (AMD EPYC), summing to 75 s.", "r²SCAN+U single point (14 atoms, 75 k-points, spin-polarised): 33 s on 4 vCPUs (AMD EPYC).", "r²SCAN+U relaxation, 4 runs (spin-polarised): from 20 s (14 atoms, 200 k-points, 6 steps) to 67 s (28 atoms, 240 k-points, 5 steps) on 16 vCPUs (AMD EPYC), summing to 2.4 min.", "r²SCAN+U single point with band energies, 5 runs (14 atoms, 480 k-points, spin-polarised): from 19 s (bands at 27 k-points) to 61 s (bands at 706 k-points) on 16 vCPUs (AMD EPYC), summing to 2.5 min.", "Together these used 3.1 vCPU-hours."]}}